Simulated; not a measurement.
{"formula": "RbK2TlF6", "space_group": "P2_1/c", "property": "orbital make-up of the electronic states", "method": {"name": "r²SCAN, with Löwdin's projections of the states", "program": "our DFT code", "known_error": "In our tests on 61 crystals, our DFT code and VASP agreed within 0.05 eV on a centre and 1 point on a share nine times in ten, but another choice of orbitals often changes a share by 10 to 60% of itself, and typically moves a centre by 0.1 eV, or by 0.3 for an early metal's d and 0.7 for a metal's p."}, "notes": ["Our DFT code projects the states on free atoms' orbitals, made orthogonal by Löwdin's method, and our own script averages over energy, so counts and shares are approximate.", "A shell's centre is the mean energy of the middle 80% of its filled states, over all its element's atoms, and its marks are the means around their 10% and 90% points. Its count includes its share of the bonds, so a formally empty shell has one too.", "What a shell has below the lowest energy that is counted, as in the 2s bands of N, O and F, is left out, so its count can be short.", "Energies are from the valence-band top, and states are counted down to −12 eV, or −17 for Rb 4p, K 3p and Tl 6s. A shell may have gaps between its marks, so its centre is a mean and needn't be a level. Weight in a distant band can pull a mark far out, and the centre too.", "The shares of the highest filled and the lowest empty state are means over any states that are degenerate with them. Those within 0.3 eV can differ, since a flatter band nearby can outweigh that state.", "The rest of the states lies in shells that aren't named, such as most elements' outer s, or in no orbital, as between the atoms. At the lowest empty state it is so large that the named shells are a poor description. Most metals' empty p shells aren't projected on, so their neighbours' counts and shares take in part of that weight.", "These states are calculated without spin–orbit coupling, which would split Rb 4p and Tl 6p.", "The remaining notes are on the crystal's structure and ground state.", "The gap of a halide in r²SCAN is typically 25 to 35% too narrow, by our tests."], "values": {"filled_shells": {"Rb 4p": {"electrons_per_atom": 6.0, "centre_eV": -6.96, "lower_mark_eV": -7.0, "upper_mark_eV": -6.7}, "K 3p": {"electrons_per_atom": 6.0, "centre_eV": -9.72, "lower_mark_eV": -9.8, "upper_mark_eV": -9.7}, "Tl 6s": {"electrons_per_atom": 0.6, "centre_eV": -4.05, "lower_mark_eV": -4.1, "upper_mark_eV": -4.0}, "Tl 6p": {"electrons_per_atom": 0.5, "centre_eV": -1.95, "lower_mark_eV": -2.9, "upper_mark_eV": -1.5}, "F 2p": {"electrons_per_atom": 5.7, "centre_eV": -0.98, "lower_mark_eV": -2.5, "upper_mark_eV": -0.3}}, "shares_within_0.3_eV_of_the_valence_band_top_percent": {"F 2p": 89, "the rest": 11}, "shares_within_0.3_eV_of_the_conduction_band_bottom_percent": {"Tl 6s": 38, "F 2p": 26, "the rest": 36}, "shares_of_the_highest_filled_state_percent": {"F 2p": 89, "the rest": 11}, "shares_of_the_lowest_empty_state_percent": {"Tl 6s": 33, "F 2p": 23, "the rest": 43}}, "structure": {"cell": {"a": 6.337, "b": 6.763, "c": 10.819, "beta": 123.66}, "sites": [["Rb", "2a", 0, 0, 0], ["K", "4e", 0.2167, 0.0509, 0.7329], ["Tl", "2d", 0.5, 0, 0.5], ["F", "4e", 0.1758, 0.163, 0.4625], ["F", "4e", 0.2448, 0.7444, 0.4039], ["F", "4e", 0.4114, 0.0906, 0.2832]], "relaxed_in": "r²SCAN", "starting_structure": "a calculated one from the Alexandria database"}, "ground_state": {"method": "r²SCAN", "program": "our DFT code", "energy_above_hull_meV_per_atom": 16, "magnetic_order": "none"}, "notes_on_the_results": {"notes": ["The highest energy at which Rb 4p holds most of the states is −6.79 eV, and the next band begins 2.65 eV above that. The highest energy at which K 3p holds most of the states is −9.59 eV, and the next band begins 1.35 eV above that."]}, "run_times": {"this_property": ["Our DFT code, r²SCAN single point with density of states (20 atoms, 48 k-points, 432-point k-mesh for the density of states): 48 s on 16 vCPUs (Intel Xeon)."]}}